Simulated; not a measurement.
{"step": "cyclo[CCHCH2CHCHCHCHCH]* → CHCHCHCHCHCH2CHC*", "face": "θ-CuAl₂(001)", "about": "Part of a network of reactions for the thermal atomic layer deposition of CuAl2 on itself. The slab was cut from the crystal at rev-vdW-DF2's lattice (a = 6.044, c = 4.870 Å), and is 7.1 Å thick, with its lowest 55% of atoms held and Al outermost. In rev-vdW-DF2 it had the lowest surface energy of 29 endings of 9 low-index faces that aren't polar, each in its smallest cell, at chemical potentials midway between those of the film's equilibria with its two neighbouring solids. In rev-vdW-DF2's tests of this slab with Cl, CO and an adatom, a finer k-mesh than the energies' moved an energy of adsorption by up to 0.07 eV (5.8%), a wider cell (where the site was the same) by 0.02 eV (1.8%), and more held layers by 0.10 eV (8.0%), where the percentages are of those energies' mean size. The film is taken to be this form of the crystal, though it may grow in another, or be amorphous.", "method": "Plane-wave PAW DFT in our DFT code. rev-vdW-DF2 made the structures and vibrations, from starts that learned potentials proposed, and r²SCAN+rVV10, optB88-vdW and RPBE are single points on those structures. optB88-vdW is close kin to rev-vdW-DF2, so their agreement shows little, and RPBE has no dispersion, so it binds large fragments too weakly. A star marks what is adsorbed. Each fragment is alone in its cell on a clean face, where a film that grows is crowded and rough. Energies are electronic, with no zero-point energy unless they say so. The slab is Al64Cu24, with its lowest 48 atoms held, in a cell of 1.46 nm² by 25 Å, with a dipole correction. Its k-mesh is 3×3 for structures and 3×3 for energies, which are extrapolated from a Gaussian smearing of 0.2 eV. Each energy had a search for lower electronic states. rev-vdW-DF2's also tested for a magnet, and the other methods have spin only where it found one. Wavenumbers are with the slab held still, so by the reduced mass the stretch of a bond to one of its atoms is too low, by up to about half where that atom is much the lighter. Reactants and products are each at their lowest found, and apart, from runs that aren't among those timed here. Atoms count as bonded within 1.22 times the sum of their covalent radii plus 0.1 Å, and hollows of different stacking aren't told apart.", "search": "The learned potential PET-MAD began 18 scans and 40 guesses with the bonds half made, and refined the lowest, which it also tried at 24 other places. Another learned potential climbed from 32 copies of the lowest tops. DFT tried 3 of the lowest paths, and a lower one may exist. Moves between sites and conformers are taken to be faster than the step. One calculator jumped between all these structures, which is the likely cause of any warning on its trajectory's energy.", "known_errors": ["Against 15 barriers of small molecules on Ru, Rh, Ir and NiAl, derived from measurements (three are those of functionals that match molecular beams, one of them RPBE), the mean absolute error was 0.41 eV (46% of the mean size) in rev-vdW-DF2, 0.50 (55%) in r²SCAN+rVV10, 0.35 (39%) in optB88-vdW and 0.16 (18%) in RPBE. On average rev-vdW-DF2 put the 7 from the gas 0.56 eV (77%) too low, the 5 splittings on the surface 0.29 eV (31%) too low and the 3 recombinations 0.28 eV (22%) too high. In rev-vdW-DF2, 29 differences between them of over 0.2 eV (0.87 on average) were 58% off, and 86% had the right sign. So rev-vdW-DF2 missed our pass mark (0.2 eV and 25%, with differences under 50% off and 85% right in sign). RPBE met it. Trends between faces are barely tested. No measured case had a halogen, a precursor or a large ligand, or was on Mo or a silicide.", "A random 162 steps were searched again on PET-MAD alone, about three times as hard and from another seed. In rev-vdW-DF2 its top was over 0.1 eV lower (about 14% of a typical barrier) in 24, and that much higher in 11. Only 10 of the lower ones were converged saddles that lead to the products, and those were at most 0.5 eV lower.", "As a test of the program alone, VASP made r²SCAN+rVV10 single points on the same structures for 1099 steps of smaller fragments without spin. Its barriers differed from our DFT code's by a mean 0.004 eV (0.6% of their mean size), and by at most 0.03."], "outcome": "The top is a saddle that was converged on DFT's forces, with a negative curvature along its mode. DFT relaxations from its two sides gave the structures before and after it. Those could stop at 0.05 eV/Å, so either may be a shelf and no true minimum.", "top_above_the_reactants_eV": {"rev-vdW-DF2": 1.21, "r²SCAN+rVV10": 1.23, "optB88-vdW": 1.15, "RPBE": 1.22, "range": "0.08 eV, 7% of their mean size (0.08 eV without RPBE)"}, "reaction_energy_eV": {"rev-vdW-DF2": -0.43, "r²SCAN+rVV10": -0.64, "optB88-vdW": -0.45, "RPBE": -0.33, "range": "0.31 eV, 67% of their mean size (0.21 eV without RPBE)", "signs": "agree"}, "rates": {"about": "By transition-state theory, at kT/h over the highest in free energy of the top and the two sides, with no tunnelling, diffusion or count of equivalent paths. Where two fragments meet, a constant is per site, and is to be multiplied by both coverages. The adsorbate's atoms vibrate harmonically on a rigid slab, with imaginary modes and those under 50 cm⁻¹ raised to that, which understates the entropy of what is loosely bound.", "°C": [200, 300, 400], "forward": {"rev-vdW-DF2_zero_point_change_to_the_top_eV": -0.08, "rev-vdW-DF2_prefactor_over_the_top_at_300_°C_per_s": "9.1e+12", "log10_rate_constant_per_s": {"rev-vdW-DF2": [0.9, 3.1, 4.6], "r²SCAN+rVV10": [0.6, 2.9, 4.4], "optB88-vdW": [1.5, 3.6, 5.1], "RPBE": [0.8, 3.0, 4.5], "range": [0.9, 0.7, 0.7], "range_without_RPBE": [0.9, 0.7, 0.7]}}, "backward": {"rev-vdW-DF2_zero_point_change_to_the_top_eV": 0.0, "rev-vdW-DF2_prefactor_over_the_top_at_300_°C_per_s": "3.3e+13", "log10_rate_constant_per_s": {"rev-vdW-DF2": [-4.0, -0.9, 1.3], "r²SCAN+rVV10": [-6.4, -2.9, -0.4], "optB88-vdW": [-3.5, -0.5, 1.6], "RPBE": [-3.1, -0.1, 1.9], "range": [3.3, 2.8, 2.3], "range_without_RPBE": [2.9, 2.4, 2.0]}}}, "in_rev-vdW-DF2": {"apart": {"cyclo[CCHCH2CHCHCHCHCH]*": "C to 2 Al; C to 1 Al (×2)", "CHCHCHCHCHCH2CHC*": "C to 3 Al; C to 1 Al (×3); C to 2 Al"}, "along_the_path": {"before": {"eV_against_the_top_on_the_structures_mesh": -1.21, "parting_C1–C2_Å": 1.53, "bonded": "C to 2 Al; C to 1 Al (×2)"}, "top": {"eV_against_the_top_on_the_structures_mesh": 0.0, "parting_C1–C2_Å": 2.24, "bonded": "C to 3 Al; C to 1 Al (×3)"}, "after": {"eV_against_the_top_on_the_structures_mesh": -0.4, "parting_C1–C2_Å": 3.31, "bonded": "C to 3 Al; C to 1 Al (×2)"}}, "at_the_top": {"bonds_to_the_slab_Å": {"C1–Al(s)": [1.94, 2.05, 2.5], "C2–Al(s)": [2.02], "C10–Al(s)": [2.11], "C15–Al(s)": [2.21]}, "own_bonds_Å": {"C2–C4": 1.38, "C4–C6": 1.44, "C6–C8": 1.37, "C8–C10": 1.46, "C10–C12": 1.54, "C1–C15": 1.42, "C12–C15": 1.53}, "bader_charge_e": -2.96, "bader_charges_e": {"C1": -1.3, "C2": -0.63, "C4": -0.04, "C6": -0.06, "C8": -0.06, "C10": -0.48, "C12": 0.04, "C15": -0.43}, "work_function_eV": {"clean": 4.06, "with_it": 3.96}, "largest_move_of_a_slab_atom_Å": 0.6, "wavenumbers_cm-1": "359i 74 94 144 154 184 230 304 315 345 365 400 455 553 575 662 708 755 788 808 822 866 901 922 943 957 1000 1076 1146 1160 1177 1208 1219 1266 1303 1327 1379 1395 1453 1538 2849 2888 2934 2934 2952 2961 2995 3021", "structure_Å": "C1 0.00 0.00 1.24; C2 -1.50 -1.32 2.25; H3 -2.29 -0.59 2.50; C4 -1.03 -2.02 3.34; H5 -1.60 -1.90 4.28; C6 0.02 -2.99 3.39; H7 -0.19 -3.91 3.96; C8 1.30 -2.87 2.92; H9 1.93 -3.77 2.98; C10 1.99 -1.68 2.41; H11 3.07 -1.86 2.38; C12 1.68 -0.31 3.05; H13 1.06 -0.49 3.95; H14 2.61 0.17 3.40; C15 0.86 0.64 2.18; H16 0.51 1.54 2.72; Al(s) 1.18 -1.49 0.47; Al(s) 1.82 1.51 0.39; Al(s) -1.22 0.91 0.04; Al(s) -1.83 -2.14 0.42"}}, "run_times": ["a search for a fragment's poses with the learned potential PET-MAD (104 atoms): 680 s on 16 vCPUs (AMD EPYC).", "a search for a step's saddles with the learned potential PET-MAD (104 atoms): 3,676 s on 16 vCPUs (Intel Xeon).", "rev-vdW-DF2 search for a saddle and its ends in our DFT code, with the learned potential PET-MAD choosing the steps, 2 runs (104 atoms): 611 to 1,950 s each on 16 vCPUs (AMD EPYC, Intel Xeon).", "rev-vdW-DF2 relaxation of a slab in our DFT code (88 atoms): 45 s on 16 vCPUs (AMD EPYC).", "rev-vdW-DF2 single point on a slab in our DFT code, with a search for lower electronic states, 3 runs (88 to 104 atoms): 29 to 355 s each on 16 vCPUs (AMD EPYC, Intel Xeon).", "r²SCAN+rVV10 single point on a slab in our DFT code, with a search for lower electronic states, 2 runs (88 to 104 atoms): 112 to 312 s each on 16 vCPUs (AMD EPYC, Intel Xeon).", "optB88-vdW single point on a slab in our DFT code, with a search for lower electronic states, 2 runs (88 to 104 atoms): 32 to 57 s each on 16 vCPUs (AMD EPYC).", "RPBE single point on a slab in our DFT code, with a search for lower electronic states, 2 runs (88 to 104 atoms): 34 to 76 s each on 16 vCPUs (AMD EPYC, Intel Xeon).", "searches for saddles and their ends with a learned potential, and not DFT (104 atoms): 18 s on one shared H100.", "rev-vdW-DF2 force constants of an adsorbate by finite differences in our DFT code, 3 runs (104 atoms): 1,034 to 3,423 s each on 16 vCPUs (Intel Xeon)."]}